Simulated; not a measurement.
{"formula": "Ce2VZnAs2O2", "space_group": "P-4m2", "property": "band gap", "method": {"name": "HSE06, without phonons or spin–orbit coupling", "program": "dft", "known_error": "In our tests HSE06 and r²SCAN disagreed on which magnets are half-metals, as on Co₂MnSi and Co₂FeSi, and we have no test of one spin's gap against measurement."}, "notes": ["HSE06 exaggerates a metal's splitting of the spins, and can make a half-metal of one that really has no such gap, or no moments.", "The calculation keeps the crystal's symmetry, so it could miss a gap that needs orbitals or charges to order, or atoms to pair.", "The remaining notes are on the crystal's structure and ground state.", "r²SCAN leaves the 4f electron of trivalent Ce at the Fermi level, which can make an insulator a metal. A partly filled 4f shell has several states in r²SCAN, and a calculation can end in one that is up to 0.1 eV per atom above the lowest.", "r²SCAN can give a metal moments that are too large, or that the real one lacks, and can choose the wrong order."], "caution": "The crystal's structure or ground state is in some doubt; see the notes after the results.", "values": {"band_gap_eV": 0.0, "gap_of_one_spin_eV": 2.19}, "structure": {"cell": {"a": 4.026, "c": 8.99}, "sites": [["Ce", "2g", 0, 0.5, 0.3657], ["V", "1a", 0, 0, 0], ["Zn", "1b", 0.5, 0.5, 0], ["As", "2g", 0, 0.5, 0.8251], ["O", "1c", 0.5, 0.5, 0.5], ["O", "1d", 0, 0, 0.5]], "relaxed_in": "r²SCAN", "starting_structure": "a calculated one from the Open Quantum Materials Database"}, "ground_state": {"method": "r²SCAN", "program": "dft", "energy_above_hull_meV_per_atom": 39, "band_gap_eV": 0.0, "magnetic_order": "ferromagnetic", "kind_of_order_is_decided_in_this_method": false}, "notes_on_the_results": {"notes": ["It is a half-metal in HSE06: the minority spin has a gap of 2.19 eV, with the Fermi level about 2.0 eV above the gap's lower edge.", "In r²SCAN it is a half-metal too.", "The remaining notes are on the crystal's structure and ground state.", "The magnetic order is undecided, since the lowest states are too close to rank with confidence."]}, "run_times": {"this_property": ["HSE06 single point with band energies, 2 runs (8 atoms, 147 k-points, bands at 9 k-points, spin-polarised): 8.2 to 9.9 min each on 16 vCPUs.", "PBEsol+U single point, 4 runs (8 atoms, 16 k-points, spin-polarised): 13 to 36 s each on 4 vCPUs (Intel Xeon), summing to 94 s.", "PBEsol+U search for the lowest filling of the orbitals (8 atoms, 16 k-points, spin-polarised, light settings): 47 s on 4 vCPUs (Intel Xeon).", "Together these used 5.0 vCPU-hours."]}}